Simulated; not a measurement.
{"formula": "La2Ru3Ga9", "space_group": "Cmcm", "property": "Mössbauer parameters", "of": {"nucleus": "99Ru"}, "method": {"name": "r²SCAN", "program": "dft", "known_error": "In our tests its isomer shifts missed 11 measured ones by 0.06 mm/s on average, of a range of 1.9."}, "notes": ["The parameters are for atoms at rest. Velocities are for the γ ray of 89.4 keV. The coupling is eQVzz, for the excited level's tabulated quadrupole moment Q of +231 mb (Stone, IAEA, INDC(NDS)-0833, 2021). A site's number counts its element's sites in the structure's order.", "The isomer shift is against Ru metal, from the density at the nucleus by a straight line that is fitted to the measured shifts of 11 sites. Four of those are complex ions, which we calculated in salts of our own choice. We haven't compared this nucleus's calculated couplings with measured ones.", "Where the asymmetry is near 1, the signs and Vzz's axis say little."], "structure": {"cell": {"a": 12.914, "b": 7.657, "c": 9.948}, "sites": [["La", "8g", 0.1622, 0.1627, 0.25], ["Ru", "4a", 0, 0, 0], ["Ru", "8e", 0.3245, 0, 0], ["Ga", "4c", 0, 0.86, 0.25], ["Ga", "8f", 0, 0.3425, 0.0546], ["Ga", "8g", 0.104, 0.5565, 0.25], ["Ga", "16h", 0.1614, 0.1772, 0.5703]], "relaxed_in": "r²SCAN", "starting_structure": "a calculated one from the Materials Project"}, "values": {"sites": {"Ru1": {"isomer_shift_mm_per_s": -0.45, "quadrupole_coupling_mm_per_s": 0.1, "Vzz_1e21_V_per_m2": 1.29, "asymmetry": 0.93, "Vzz_axis": "at 84° to its shortest bond (to Ga)"}, "Ru2": {"isomer_shift_mm_per_s": -0.46, "quadrupole_coupling_mm_per_s": -0.18, "Vzz_1e21_V_per_m2": -2.36, "asymmetry": 0.33, "Vzz_axis": "towards a neighbouring Ga"}}, "mean_isomer_shift_mm_per_s": -0.46}, "ground_state": {"method": "r²SCAN", "program": "dft", "energy_above_hull_meV_per_atom": 26, "magnetic_order": "none"}, "notes_on_the_results": {"notes": ["At Ru1, a coarser mesh of k-points changes the quadrupole coupling by 0.01 mm/s.", "At Ru2, a coarser mesh of k-points changes the quadrupole coupling by 0.01 mm/s.", "By Löwdin's projections, Ru1's d orbitals hold 7.51 electrons, and dxy + dx²−y² − (dxz + dyz)/2 − dz² is +0.02, with z along the axis of Vzz; Ru2's d orbitals hold 7.51 electrons, and dxy + dx²−y² − (dxz + dyz)/2 − dz² is −0.05, with z along the axis of Vzz. These counts move charge from anions to cations, so they compare only between sites with like neighbours, and to about 0.03 electron. A positive imbalance makes Vzz more positive, but uneven p orbitals, which aren't counted, often outweigh it."]}, "run_times": {"this_property": ["r²SCAN single point with electric field gradients, 2 runs (28 atoms): 33 s (128 k-points) and 53 s (240 k-points) on 16 vCPUs (Intel Xeon).", "r²SCAN single point (28 atoms, 180 k-points): 97 s on 16 vCPUs (Intel Xeon).", "Together these used 49 vCPU-minutes."]}}